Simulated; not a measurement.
{"formula": "PrAlSi2", "space_group": "P-3m1", "property": "plasma frequency and Fermi velocity", "method": {"name": "r²SCAN", "program": "Our DFT code and BoltzTraP2 26.3.1", "known_error": "In our tests on 28 metals, its plasma frequencies missed the measured ones by 13% in the median and were mostly too high, most of all in the magnets Fe and FeSn, at 1.7 and 2.6 times the measured."}, "notes": ["BoltzTraP2 interpolated the bands from 2646 irreducible k-points. The sums over the Fermi surface are at 300 K, without spin–orbit coupling. The plasma frequency is Drude's, unscreened. All electrons are taken to have one mean free path λ, which isn't calculated. Correlations that make electrons heavier are left out.", "The remaining notes are on the crystal's structure and ground state.", "Pr is calculated as trivalent, with its 4f electrons held in the core, so their moment and levels are left out. Its PAW file is pslibrary's, regenerated with an added f projector that was set by agreement with VASP."], "structure": {"cell": {"a": 4.167, "c": 11.266}, "sites": [["Pr", "2c", 0, 0, 0.1814], ["Al", "2d", "1/3", "2/3", 0.4171], ["Si", "2d", "1/3", "2/3", 0.0051], ["Si", "2d", "1/3", "2/3", 0.6431]], "relaxed_in": "r²SCAN", "starting_structure": "a calculated one from the Materials Project"}, "values": {"plasma_frequency_eV": 3.81, "rms_fermi_velocity_1e5_m_per_s": 6.75, "resistivity_times_mean_free_path_1e-16_ohm_m2": 25.3, "lowest_plasma_frequency_eV": 1.84, "highest_plasma_frequency_eV": 4.48, "resistivity_times_mean_free_path_along_best_axis_1e-16_ohm_m2": 18.5, "resistivity_times_mean_free_path_along_worst_axis_1e-16_ohm_m2": 94.1}, "ground_state": {"method": "r²SCAN", "program": "our DFT code", "energy_above_hull_meV_per_atom": 27, "magnetic_order_without_4f_moments": "none"}, "notes_on_the_results": {"notes": ["The plasma frequency is 4.48 eV in the ab plane and 1.84 along c, with a root mean square of 3.81. On their own k-mesh, these sums have 0.26 states per eV and atom at the Fermi level.", "The resistivity times λ is 18.5 × 10⁻¹⁶ Ω m² in the ab plane and 94.1 along c, with a harmonic mean of 25.3."]}, "run_times": {"this_property": ["Our DFT code, r²SCAN single point with band energies (8 atoms, 400 k-points, bands at 58 k-points): 11 s on 4 vCPUs (AMD EPYC).", "Our DFT code, r²SCAN single point with band energies, 9 runs (8 atoms, 400 k-points): from 8 s (bands at 152 k-points) to 15 s (bands at 1,323 k-points) on 16 vCPUs (AMD EPYC), summing to 99 s.", "BoltzTraP2, band interpolation and Boltzmann transport, 5 runs (8 atoms): from 5 s (4 bands, 58 irreducible k-points) to 51 s (5 bands, 2,646 irreducible k-points) on 4 vCPUs (AMD EPYC), summing to 75 s.", "Together these used 32 vCPU-minutes."]}}